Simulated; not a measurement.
{"series": "decomposition of an adsorbed fragment, as the crystal changes (reaction: SiH₂* → SiH* + H*; face: (001)-2×1; cover of the other sites: none; site: the two atoms of one dimer, bridged; strain: strained by −3.0% in its plane)", "what_changes": "the crystal", "about": "These values are gathered from the members' own records, and the series may have further members that aren't given here. A pair of members is compared in the methods that have both. The methods disagree on it if two put it in opposite orders, each by more than any stated margin, and it's otherwise too close to tell if one is within that margin. Signs are counted likewise. A percentage is null where the mean size is within the margin. Agreement between methods doesn't show that they're right.", "quantities": [{"quantity": "the barrier from the lowest earlier minimum on the surface to the saddle, in eV", "methods_and_checks": ["Plane-wave PAW DFT on slabs in the DFT code, with no zero-point terms. A learned potential proposed the structures, r²SCAN+rVV10 converged them, and any other method is a single point on those. This sort of step missed our check against measurements. Against a barrier that we estimated from the measured lifetime of SiH₃ on Si(001) and an assumed prefactor, with zero-point terms added and the lowest of our mechanisms, r²SCAN+rVV10 was 0.34 eV too low (36% of its size). On the same structures the error was 0.34 eV (37%) in HSE06-D3(BJ), 0.53 eV (56%) in rev-vdW-DF2, 0.40 eV (43%) in RPBE. RPBE has no dispersion term, so can put a state that dispersion binds, as it does a large adsorbed molecule, far too high. The methods' agreement is therefore also counted without it."], "members": [{"member": "Ge, bridging the two atoms of one dimer (Ge and Ge)", "note": "Its own record lists a doubt.", "r²SCAN+rVV10": 1.4, "HSE06-D3(BJ)": 1.59, "rev-vdW-DF2": 1.34, "RPBE": 1.42}, {"member": "Si, bridging the two atoms of one dimer (Si and Si)", "note": "Its own record lists a doubt.", "r²SCAN+rVV10": 1.07, "HSE06-D3(BJ)": 1.18, "rev-vdW-DF2": 0.99, "RPBE": 1.03}], "agreement": {"margin": 0.03, "all methods but RPBE": {"on_each_member's_sign": {"agree": 2, "disagree": 0}, "on_each_pair's_order": {"agree": 1, "disagree": 0}}, "all methods": {"on_each_member's_sign": {"agree": 2, "disagree": 0}, "on_each_pair's_order": {"agree": 1, "disagree": 0}}, "HSE06-D3(BJ) against r²SCAN+rVV10": {"on_each_member's_sign": {"agree": 2, "disagree": 0}, "on_each_pair's_order": {"agree": 1, "disagree": 0}, "mean_difference": 0.15, "mean_absolute_difference_as_percent_of_the_mean_size": 12.1, "mean_absolute_difference_in_changes_between_members_as_percent_of_their_mean_size": 24.2}, "rev-vdW-DF2 against r²SCAN+rVV10": {"on_each_member's_sign": {"agree": 2, "disagree": 0}, "on_each_pair's_order": {"agree": 1, "disagree": 0}, "mean_difference": -0.07, "mean_absolute_difference_as_percent_of_the_mean_size": 5.7, "mean_absolute_difference_in_changes_between_members_as_percent_of_their_mean_size": 6.1}, "RPBE against r²SCAN+rVV10": {"on_each_member's_sign": {"agree": 2, "disagree": 0}, "on_each_pair's_order": {"agree": 1, "disagree": 0}, "mean_difference": -0.01, "mean_absolute_difference_as_percent_of_the_mean_size": 2.4, "mean_absolute_difference_in_changes_between_members_as_percent_of_their_mean_size": 18.2}}}, {"quantity": "the largest rise on the whole way from the reactants to the products, any desorption included, in eV", "methods_and_checks": ["Plane-wave PAW DFT on slabs in the DFT code, with no zero-point terms. A learned potential proposed the structures, r²SCAN+rVV10 converged them, and any other method is a single point on those. This sort of step missed our check against measurements. Against a barrier that we estimated from the measured lifetime of SiH₃ on Si(001) and an assumed prefactor, with zero-point terms added and the lowest of our mechanisms, r²SCAN+rVV10 was 0.34 eV too low (36% of its size). On the same structures the error was 0.34 eV (37%) in HSE06-D3(BJ), 0.53 eV (56%) in rev-vdW-DF2, 0.40 eV (43%) in RPBE. RPBE has no dispersion term, so can put a state that dispersion binds, as it does a large adsorbed molecule, far too high. The methods' agreement is therefore also counted without it."], "members": [{"member": "Ge, bridging the two atoms of one dimer (Ge and Ge)", "note": "Its own record lists a doubt.", "r²SCAN+rVV10": 1.4, "HSE06-D3(BJ)": 1.59, "rev-vdW-DF2": 1.34, "RPBE": 1.42}, {"member": "Si, bridging the two atoms of one dimer (Si and Si)", "note": "Its own record lists a doubt.", "r²SCAN+rVV10": 1.07, "HSE06-D3(BJ)": 1.18, "rev-vdW-DF2": 0.99, "RPBE": 1.03}], "agreement": {"margin": 0.03, "all methods but RPBE": {"on_each_member's_sign": {"agree": 2, "disagree": 0}, "on_each_pair's_order": {"agree": 1, "disagree": 0}}, "all methods": {"on_each_member's_sign": {"agree": 2, "disagree": 0}, "on_each_pair's_order": {"agree": 1, "disagree": 0}}, "HSE06-D3(BJ) against r²SCAN+rVV10": {"on_each_member's_sign": {"agree": 2, "disagree": 0}, "on_each_pair's_order": {"agree": 1, "disagree": 0}, "mean_difference": 0.15, "mean_absolute_difference_as_percent_of_the_mean_size": 12.1, "mean_absolute_difference_in_changes_between_members_as_percent_of_their_mean_size": 24.2}, "rev-vdW-DF2 against r²SCAN+rVV10": {"on_each_member's_sign": {"agree": 2, "disagree": 0}, "on_each_pair's_order": {"agree": 1, "disagree": 0}, "mean_difference": -0.07, "mean_absolute_difference_as_percent_of_the_mean_size": 5.7, "mean_absolute_difference_in_changes_between_members_as_percent_of_their_mean_size": 6.1}, "RPBE against r²SCAN+rVV10": {"on_each_member's_sign": {"agree": 2, "disagree": 0}, "on_each_pair's_order": {"agree": 1, "disagree": 0}, "mean_difference": -0.01, "mean_absolute_difference_as_percent_of_the_mean_size": 2.4, "mean_absolute_difference_in_changes_between_members_as_percent_of_their_mean_size": 18.2}}}, {"quantity": "the reaction energy, in eV", "methods_and_checks": ["Plane-wave PAW DFT on slabs in the DFT code, with no zero-point terms. A learned potential proposed the structures, r²SCAN+rVV10 converged them, and any other method is a single point on those. This sort of step missed our check against measurements. Against a barrier that we estimated from the measured lifetime of SiH₃ on Si(001) and an assumed prefactor, with zero-point terms added and the lowest of our mechanisms, r²SCAN+rVV10 was 0.34 eV too low (36% of its size). On the same structures the error was 0.34 eV (37%) in HSE06-D3(BJ), 0.53 eV (56%) in rev-vdW-DF2, 0.40 eV (43%) in RPBE. RPBE has no dispersion term, so can put a state that dispersion binds, as it does a large adsorbed molecule, far too high. The methods' agreement is therefore also counted without it."], "members": [{"member": "Ge, bridging the two atoms of one dimer (Ge and Ge)", "note": "Its own record lists a doubt.", "r²SCAN+rVV10": 0.43, "HSE06-D3(BJ)": 0.51, "rev-vdW-DF2": 0.47, "RPBE": 0.56}, {"member": "Si, bridging the two atoms of one dimer (Si and Si)", "note": "Its own record lists a doubt.", "r²SCAN+rVV10": 0.05, "HSE06-D3(BJ)": 0.13, "rev-vdW-DF2": 0.05, "RPBE": 0.1}], "agreement": {"margin": 0.03, "all methods but RPBE": {"on_each_member's_sign": {"agree": 2, "disagree": 0}, "on_each_pair's_order": {"agree": 1, "disagree": 0}}, "all methods": {"on_each_member's_sign": {"agree": 2, "disagree": 0}, "on_each_pair's_order": {"agree": 1, "disagree": 0}}, "HSE06-D3(BJ) against r²SCAN+rVV10": {"on_each_member's_sign": {"agree": 2, "disagree": 0}, "on_each_pair's_order": {"agree": 1, "disagree": 0}, "mean_difference": 0.08, "mean_absolute_difference_as_percent_of_the_mean_size": 33.3, "mean_absolute_difference_in_changes_between_members_as_percent_of_their_mean_size": 0.0}, "rev-vdW-DF2 against r²SCAN+rVV10": {"on_each_member's_sign": {"agree": 2, "disagree": 0}, "on_each_pair's_order": {"agree": 1, "disagree": 0}, "mean_difference": 0.02, "mean_absolute_difference_as_percent_of_the_mean_size": 8.3, "mean_absolute_difference_in_changes_between_members_as_percent_of_their_mean_size": 10.5}, "RPBE against r²SCAN+rVV10": {"on_each_member's_sign": {"agree": 2, "disagree": 0}, "on_each_pair's_order": {"agree": 1, "disagree": 0}, "mean_difference": 0.09, "mean_absolute_difference_as_percent_of_the_mean_size": 37.5, "mean_absolute_difference_in_changes_between_members_as_percent_of_their_mean_size": 21.1}}}]}